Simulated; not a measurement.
{"formula": "CaSn2O2(PO4)2", "space_group": "Fddd", "property": "band gap", "method": {"name": "HSE06, without phonons or spin–orbit coupling, but for the values that name the coupling", "program": "dft", "known_error": "In our tests on crystals other than halides to which it gave 4 to 6 eV, HSE06 missed 14 measured band gaps by 0.4 eV on average, nearly always too narrow, and 28 edges of absorption by as much, either way."}, "notes": ["HSE06's band edges were sought on its k-mesh, at points where the ground state's bands lie at or near their edges, and where its own levels pointed to a narrower gap. So a place that symmetry doesn't fix is usually taken from those bands, and is only rough.", "The change that spin–orbit coupling makes to the gap is from HSE06 made self-consistent with it.", "Coordinates of k are in the reciprocal axes of the conventional cell."], "values": {"band_gap_eV": 4.44, "gap_type": "indirect", "valence_top_at": "near k = (0.39, 0, 0)", "conduction_bottom_at": "Γ", "least_direct_gap_eV": 4.47, "least_direct_gap_at": "Γ", "band_gap_with_spin_orbit_eV": 4.44, "least_direct_gap_with_spin_orbit_eV": 4.48}, "structure": {"origin_choice": 2, "cell": {"a": 7.512, "b": 11.807, "c": 16.413}, "sites": [["Ca", "8a", 0.125, 0.125, 0.125], ["Sn", "16d", 0.5, 0.5, 0.5], ["P", "16g", 0.125, 0.125, 0.3301], ["O", "16g", 0.125, 0.125, 0.5467], ["O", "32h", 0.0368, 0.3651, 0.5232], ["O", "32h", 0.1032, 0.0201, 0.8643]], "relaxed_in": "r²SCAN", "starting_structure": "a calculated one from the Materials Project"}, "ground_state": {"method": "r²SCAN", "program": "dft", "energy_above_hull_meV_per_atom": 64, "band_gap_eV": 3.34, "band_gap_with_spin_orbit_eV": 3.34, "magnetic_order": "none"}, "notes_on_the_results": {"notes": ["The remaining notes are on the crystal's structure and ground state.", "The crystal's relaxation began in space group Fdd2 with 30 atoms in the primitive cell, and ended within 0.03 Å of the higher symmetry of space group Fddd."]}, "run_times": {"this_property": ["HSE06 single point with band energies (30 atoms, 3×3×3 k-mesh, bands at 5 k-points): 48 s on 16 vCPUs (AMD EPYC).", "HSE06 single point (30 atoms, 15 k-points): 18 s on 16 vCPUs (AMD EPYC).", "HSE06+SOC single point (30 atoms, 15 k-points): 2.4 min on 16 vCPUs (AMD EPYC).", "Together these used 56 vCPU-minutes."]}}